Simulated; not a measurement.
{"formula": "BaZnP2O7", "space_group": "P-1", "property": "point defect", "of": {"defect": "K on Ba's site"}, "method": {"name": "r²SCAN supercell at one k-point, searched from several starting structures in PBEsol, relaxed in VASP, given its energies by single points in our DFT code, corrected for its size, and set against HSE06's band edges", "program": "VASP 6.6.1 for the supercells' structures, with our DFT code for their energies, our DFT code for the band edges and the permittivity, and pydefect 0.10.1 for the correction", "known_error": "Twenty-four acceptors' levels were 0.26 eV from measured ones on average, and mostly too deep, and localised holes were up to 0.8 eV too deep; formation energies were 0.5 eV off for Schottky and Frenkel pairs, nearly all in halides, and a like calculation of neutral oxygen vacancies was 0.8 eV off. All those tests but the oxygen vacancies' had VASP's energies for the supercells, and not our DFT code's. The cells weren't relaxed again in our DFT code, which would usually change the energies only slightly. A capture's relaxation and emission peak are more sensitive to that."}, "notes": ["Charges from +1 to −1 were calculated, in a supercell of 88 atoms whose images lie 10.3 Å apart. There, at one mean-value k-point, away from Γ, VASP relaxed eight defect structures with PBEsol, and then, with r²SCAN, the best at each charge that the defect held. A relaxation stops, often at its first step in the second functional, once it is predicted to gain under 4 meV more in the first or 8 meV in the second, and that gain is counted. One that runs out of steps may have up to 50 meV left. The size correction (after Kumagai and Oba) uses a static permittivity of 7.0 to 10.5 by axis.", "The remaining notes are on the crystal's structure and ground state.", "The gap in r²SCAN is typically 20 to 30% too narrow, by our tests."], "caution": "Some of these results are doubtful; see the notes after them.", "values": {"host_band_gap_eV": 6.51, "stable_charges": [0, -1], "further_charges_may_be_stable": true, "transition_levels": [{"charges": "0/-1", "above_valence_band_eV": 1.5, "below_conduction_band_eV": 5.01, "kind": "hole localised at the defect"}], "formation_energy_with_fermi_level_at_valence_band_top_eV": {"0": 1.31, "-1": 2.81}, "formation_energy_with_fermi_level_in_mid_gap_eV": -0.45, "growth_for_these_energies": {"favours_the_defect": "most", "chemical_potentials_from_elements_at_0_K_eV": {"K": -3.69, "Ba": -7.62}, "in_equilibrium_with": ["O₂ gas at 1000 K and 1 bar", "solid K₂ZnP₂O₇ from the Materials Project", "solid K₂Zn₃(P₂O₇)₂ from the Materials Project", "solid KZnP₃O₉ from OQMD"]}, "unpaired_electrons": {"0": 1, "-1": 0}, "capture_of_a_carrier": {"charge_before": 0, "captures": "electron", "zero_phonon_line_eV": 5.01, "relaxation_energy_eV": 1.35, "mean_phonon_energy_meV": 91, "huang_rhys_factor": null, "classical_barrier_to_nonradiative_capture_eV": 2.47, "emission_peak_if_radiative_eV": 3.66, "emission_width_at_300_K_eV": 0.85}}, "structure": {"cell": {"a": 5.311, "b": 7.357, "c": 7.595, "alpha": 102.57, "beta": 92.5, "gamma": 94.11}, "sites": [["Ba", "2i", 0.2018, 0.2765, 0.4317], ["Zn", "2i", 0.2007, 0.1119, 0.8946], ["P", "2i", 0.2972, 0.7689, 0.2855], ["P", "2i", 0.2949, 0.6887, 0.8998], ["O", "2i", 0.0677, 0.8857, 0.2974], ["O", "2i", 0.1112, 0.8447, 0.9061], ["O", "2i", 0.2153, 0.5218, 0.7534], ["O", "2i", 0.2702, 0.6275, 0.0901], ["O", "2i", 0.2951, 0.6521, 0.426], ["O", "2i", 0.4315, 0.2311, 0.1031], ["O", "2i", 0.4559, 0.1087, 0.7033]], "relaxed_in": "r²SCAN", "starting_structure": "a measured one from the Crystallography Open Database"}, "ground_state": {"method": "r²SCAN", "program": "our DFT code", "energy_above_hull_meV_per_atom": 0, "magnetic_order": "none"}, "notes_on_the_results": {"notes": ["Aligned by the mean electrostatic potential, HSE06's valence-band top lies 0.87 eV below r²SCAN's, and its conduction-band bottom 0.40 eV above r²SCAN's, whose gap is 5.24 eV with the supercell's settings. Unless it is said below, a deep level stays put while those edges move, so its depth changes by that edge's shift.", "The formation energies and levels are from single points in our DFT code with r²SCAN, at the same k-point, on the structures that VASP relaxed: the perfect cell's and the defect's at charges of +1, 0 and −1, and also as the trapped hole distorts it. The elements' energies are our DFT code's too, as the chemical potentials are. The structures, the spins, the orbitals that decide which states count and the relaxation that follows a capture are VASP's. So are r²SCAN's own gap and band edges above, and the energy by which the perfect crystal traps a carrier, which therefore compares only roughly with the energies here.", "At the level (0/−1) the hole is localised on a single O (one with 1 Ba, 1 K and 1 P neighbours). Its energy is taken from the orbital that it empties, in the distorted cell with that orbital filled, since r²SCAN would spread it out, and moves with the valence-band top from r²SCAN to HSE06. It isn't known whether the defect can turn positive, since no starting structure put a second hole into the first one's distortion.", "At a charge of −1, it has 10 O at 2.77 to 3.31 Å, where Ba had 10 O at 2.70 to 3.19 Å. At a charge of 0 the defect has the localised hole. 74% of its orbital is on one O, with 18% in all on two more O nearby. The first O's bond to P, of 1.48 Å, lengthens by 0.08 Å, its bond to K, of 2.77 Å, lengthens by 0.09 Å, and its bond to Ba, of 3.07 Å, lengthens by 0.40 Å. The O moves 0.26 Å relative to those neighbours.", "At a charge of 0 the defect can capture an electron from the conduction-band bottom, which frees 5.01 eV. The atoms then move, by 3.8 amu^½ Å in mass-weighted distance, and give 1.35 eV to phonons, so the emission peaks at 3.66 eV. Of that relaxation, 0.43 eV is the correction for the cell's size, mostly for the ions' polarisation beyond it. The motion and its forces are only those within the cell. By the forces that set off that motion, the phonons' mean energy is 91 meV, and so the Huang–Rhys factor is 15. That makes the band 0.82 eV wide at half its height in the cold, and 0.85 eV at 300 K. The two states' parabolas cross 2.5 eV up, which is the classical barrier to capture without light. Any error in HSE06's gap passes into these energies. Stiff modes rule the phonons' mean energy, and far softer ones the atoms' motion, so that Huang–Rhys factor can't be trusted. The electron is taken from its band's edge, though by this method it first traps itself in this crystal, by 0.44 eV, which would lower the zero-phonon line by as much. In our tests in GaN, this method's emission peaks were 0.15 to 0.9 eV too low.", "By this method a hole also traps itself in the perfect crystal, by 0.73 eV, so no more than the rest of its depth binds it to the defect.", "O₂ is taken as no richer than at 1000 K and 1 bar, and all else is at 0 K. With the Fermi level less than 3.70 eV below the conduction-band bottom its energy is below zero, so it would form until it had pushed the Fermi level back.", "Only the nearest neighbours are listed, so longer bonds may be left out. HSE06 often makes so wide a gap too narrow, by a few tenths of an eV or, in the widest, by over 2 eV, so levels may lie further from one edge or both than is given, and one just inside the true gap may be missed. The edges' error also passes into the formation energies of charged states, and of those with a shallow or localised carrier."]}, "run_times": {"this_property": ["Our DFT code, r²SCAN single point (22 atoms, 36 k-points): 15 s on 4 vCPUs (AMD EPYC).", "Our DFT code, HSE06 single point with band energies (22 atoms, 24 k-points, bands at 1 k-point): 89 s on 16 vCPUs (AMD EPYC).", "Our DFT code, r²SCAN single point with band energies (22 atoms, 72 k-points, bands at 4 k-points): 10 s on 16 vCPUs (AMD EPYC).", "Our DFT code, r²SCAN DFPT Γ-point phonons, permittivity and Born charges with their ground state (22 atoms, 36 k-points, further k-points of its own for the field's response): 50 s on 16 vCPUs (AMD EPYC).", "pydefect, finite-size charge corrections, 19 runs: 2 to 4 s each on 4 vCPUs, summing to 49 s.", "Our DFT code, r²SCAN single point, 5 runs (88 atoms, 1 k-point): from 28 s (charged cell) to 96 s on 4 vCPUs (Intel Xeon), summing to 4.2 min.", "Our DFT code, r²SCAN single point with band energies (22 atoms, 72 k-points, bands at 14 k-points): 48 s on 4 vCPUs (Intel Xeon).", "Its runs, timed or not, include those on the perfect crystal, and any on an element, but not those behind its hull of competing phases."]}}